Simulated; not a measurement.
{"film": "amorphous In–Ga–Zn oxide (In:Ga:Zn = 2:1:3)", "defect": "one added H", "method": "Plane-wave PAW DFT in VASP 6.6.1, with the potentials In_d, Ga_d_GW, Zn, O and H, at 450 eV, in a periodic amorphous cell of about 72 metal atoms, made self-consistent at the one k-point (¼, ¼, ¼). Each run begins with a rough one in PBEsol, which in a charged cell gives a BRMIX warning, as it starts from neutral atoms. Every run is a single point at a structure that r²SCAN relaxed in our DFT code, in a cell that a learned potential had quenched. A defect's structure is a minimum from a search about one site. It needn't be the lowest there, nor its charge the stable one. The cell has one defect for about 100 O, and a uniform background cancels any charge. Its O are matched to the perfect film's by the least movement, which also names any vacant site, and a distance from the defect is from the nearest of that site and its H. r²SCAN and LAK are meta-GGAs, and HSE06 is a screened hybrid. A quadrupole coupling, as NMR sees it, is C_Q = eQV_zz/h, where V_zz is the largest principal value in size of the electric field gradient at the nucleus, with the atoms at rest and no spin. η is that tensor's asymmetry, from 0 to 1, and near 1 the sign of C_Q means little. Q is 2.85783 for ²H, −25.58 for ¹⁷O, 772 for ¹¹⁵In, 107 for ⁷¹Ga and 122 for ⁶⁷Zn, in mb (Pyykkö, Mol. Phys. 116, 1328, 2018), the last good to 8%. The cores are frozen, so their polarisation is left out. The atoms described are any H, any hydroxyl's O, the nearest metal to any H on metal and, where electrons are trapped, the nearby metal or pair of metals whose spheres gain most s electrons in r²SCAN. Beside an H, those must also match the metals that hold the electrons in our DFT code. If that leaves no O or no metal, the most changed one is added, which is that within 4 Å whose 1s level the defect moves most, up or down. In, Ga and Zn count as bonded to O within 2.65, 2.35 and 2.5 Å, and to H within 2.45, 2.2 and 2.25, and H to O within 1.3.", "film's_making": "The film is modelled by 7 cubic, periodic and stoichiometric cells of 162 atoms, with no surface and no hydrogen of their own. A learned potential cooled each from a melt, at 10 K/ps from 1,900 to 700 K, at no pressure. 3 more of this film's cells were dropped for beginning to crystallise. r²SCAN relaxed the cells to zero pressure, though a cube keeps a shear stress of about 1 GPa, and aged them: it put a vacancy (neutral, and +2) or a proton at each O, or a hydride beside each metal atom, relaxed, undid that and relaxed again, and kept any form that was over 0.04 eV lower with no O–O or metal–metal bond. A wider search can still find lower ones. A sputtered or ALD film isn't made so, and its structure may differ.", "known_errors": "Against PySCF's r²SCAN with all electrons in 11 small molecules, the gradients at In, Ga and Zn were on average 10 to 12% too small with the usual potentials, and 2 to 4% with semicore ones, which free the next s and p shells. With either they were about 4% too small at O, and 3% too large at H. In four cells of amorphous InGaZnO₄, semicore potentials raised In's by 10%, Ga's by 9% and Zn's by 4%. No value here is corrected for that. In five defects' cells with the usual potentials, a cutoff of 600 eV or four k-points moved an element's in r²SCAN by under 1% on average. No larger cell was tried, and no second code has repeated a film.", "lab_check": "Against seven measured couplings of Zn, Ga and O in crystalline oxides and hydroxides, r²SCAN's median miss was 20%, which misses our bar of 15%, LAK's 20% and HSE06's 18%. r²SCAN's were 20 to 26% too small at three Ga, 43% at the one Zn, and up to 17% too large at three O. With semicore potentials, which we tried afterwards, its median miss was 18%. We found none at In or H, or in a film.", "series": "Quadrupole couplings: added H atoms in amorphous In–Ga–Zn oxide (In:Ga:Zn = 2:1:3)", "cell": {"name": "cell 6, site 119", "atoms_with_no_defect": "In24 Ga12 Zn36 O90", "side_Å": 12.56, "film's_density_g/cm³": 6.06}, "charge": "−1", "hydrogen_is": "a hydroxyl", "atoms_within_4_Å_of_the_defect_or_described_below,_by_their_numbers_in_this_cell,_xyz_in_Å": "H 162: 0.00 0.00 0.00; O 161: -0.72 0.60 -0.30; O 154: 0.80 -1.18 0.76; In 22: -1.00 -0.84 1.92; In 17: 0.69 -1.89 -1.40; O 146: -0.07 1.13 2.25; Zn 40: -0.10 1.52 -2.02; Zn 42: 1.85 0.75 1.64; O 93: 1.46 0.08 -2.15; Zn 61: -1.20 2.17 0.94; O 80: -1.42 -1.91 -1.31; In 20: -2.68 -0.16 -0.98; O 82: -2.90 -0.37 1.18; O 92: -1.03 3.00 -1.02; O 119: -1.72 0.63 -2.88; O 81: 3.49 0.23 0.66; In 5: 2.77 -1.93 1.31; O 76: 2.76 -2.25 -1.02; O 83: -1.84 -2.90 1.46; Ga 29: -1.50 -3.42 -0.27; In 19: 3.52 -0.23 -1.41; In 16: 0.90 3.94 0.03; Zn 53: 2.89 2.97 -1.08", "about_this_form": ["Its H is bonded as at charge +1, and metals nearby trap the two further electrons. Except in Ga-rich films with no In, such forms nearly always lie over their site's form at +1 in HSE06, even with the Fermi level at the conduction edge."], "nuclei": [{"nucleus": "²H of atom 162", "is": "a hydroxyl's H", "neighbours_(and_how_many_O_each_metal_has)": "nearest O at 0.985 and 1.61 Å; its O has Zn at 2.05 Å (5 O), Zn at 2.06 Å (5 O), In at 2.21 Å (6 O)", "C_Q_MHz": {"r²SCAN": 0.214, "LAK": 0.212, "HSE06": 0.216}, "η": {"r²SCAN": 0.06, "LAK": 0.06, "HSE06": 0.06}}, {"nucleus": "¹⁷O of atom 161", "is": "a hydroxyl's O", "neighbours_(and_how_many_O_each_metal_has)": "Zn at 2.05 Å (5 O), Zn at 2.06 Å (5 O), In at 2.21 Å (6 O); H at 0.985 Å", "from_the_defect_Å": 0.98, "in_the_perfect_film": "Zn at 1.94 Å (4 O), Zn at 1.94 Å (5 O), Zn at 2.10 Å (4 O), In at 2.19 Å (6 O)", "moved_from_there_Å": 1.36, "in_the_perfect_film_in_r²SCAN": {"C_Q_MHz": 1.2, "η": 0.46}, "C_Q_MHz": {"r²SCAN": -5.38, "LAK": -5.7, "HSE06": -5.4}, "η": {"r²SCAN": 0.17, "LAK": 0.15, "HSE06": 0.17}}, {"nucleus": "¹¹⁵In of atom 16", "is": "a metal with a share of the trapped electrons", "neighbours": "O at 2.09, 2.13, 2.30 and 2.39 Å; nearest metal Zn at 2.49 Å", "from_the_defect_Å": 4.04, "in_the_perfect_film": "O at 2.03, 2.05, 2.07, 2.13 and 2.57 Å; nearest metal Zn at 2.90 Å", "moved_from_there_Å": 0.32, "s_electrons_gained_in_r²SCAN": 0.14, "in_the_perfect_film_in_r²SCAN": {"C_Q_MHz": -277, "η": 0.42}, "C_Q_MHz": {"r²SCAN": -470, "LAK": -482, "HSE06": -496}, "η": {"r²SCAN": 0.12, "LAK": 0.13, "HSE06": 0.12}}, {"nucleus": "⁶⁷Zn of atom 53", "is": "a metal with a share of the trapped electrons", "neighbours": "O at 1.92, 2.03 and 2.11 Å; nearest metal In at 2.49 Å", "from_the_defect_Å": 4.28, "in_the_perfect_film": "O at 1.88, 1.90, 1.98 and 2.03 Å; nearest metal In at 2.81 Å", "moved_from_there_Å": 0.29, "s_electrons_gained_in_r²SCAN": 0.06, "in_the_perfect_film_in_r²SCAN": {"C_Q_MHz": 21.6, "η": 0.74}, "C_Q_MHz": {"r²SCAN": -25.6, "LAK": -26.5, "HSE06": -27.1}, "η": {"r²SCAN": 0.44, "LAK": 0.44, "HSE06": 0.43}}], "other_atoms_within_4_Å": {"columns": "the atom (and its neighbours), its distance from the defect in Å, C_Q in MHz in the perfect film in r²SCAN, the same here in r²SCAN, LAK and HSE06, and η here in r²SCAN", "rows": ["O 154 (In3Zn) 1.61 -2.33 -2.63 -2.44 2.85 0.97", "In 22 (5 O) 2.32 121 127 125 134 0.56", "In 17 (6 O) 2.46 -247 -218 -216 -229 0.72", "O 146 (InGaZn2) 2.52 2.40 2.33 2.27 2.40 0.86", "Zn 40 (5 O) 2.53 -14.5 12.5 12.6 12.4 0.48", "Zn 42 (5 O) 2.58 18.3 21.5 22.1 21.7 0.92", "O 93 (In2Zn2) 2.60 -1.86 -1.75 -1.66 -1.82 0.15", "Zn 61 (5 O, was 4 O) 2.65 -20.0 14.7 14.9 14.7 0.64", "O 80 (In2Ga) 2.72 4.48 4.37 4.08 4.56 0.30", "In 20 (6 O) 2.86 -107 135 135 142 0.49", "O 82 (In2Zn2) 3.16 -2.55 -2.58 -2.40 -2.72 0.52", "O 92 (InZn4, was InZn3) 3.33 -2.97 -2.05 -1.99 -2.07 0.74", "O 119 (In3Zn) 3.41 -1.87 -1.89 -1.82 -1.95 0.81", "O 81 (In2Zn2) 3.56 2.56 3.25 3.11 3.32 0.26", "In 5 (6 O) 3.62 125 177 176 186 0.88", "O 76 (In4) 3.71 1.56 -1.34 -1.26 -1.41 0.82", "O 83 (InGaZn2) 3.73 2.07 -2.26 -2.22 -2.34 0.90", "Ga 29 (4 O) 3.75 15.8 12.8 12.8 13.4 0.26", "In 19 (5 O, was 6 O) 3.80 183 139 138 145 0.48"]}, "run_times": ["r²SCAN ground state, with core levels and field gradients, in VASP, 2 runs (162 to 163 atoms): 591 to 612 s each on 16 vCPUs (AMD EPYC, Intel Xeon).", "LAK ground state, with core levels and field gradients, in VASP (163 atoms): 686 s on 16 vCPUs (Intel Xeon).", "HSE06 ground state, with core levels and field gradients, in VASP (163 atoms): 2,123 s on 16 vCPUs (Intel Xeon)."]}